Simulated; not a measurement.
{"formula": "BaRuSi", "space_group": "Cmcm", "property": "magnetic ground state among collinear orders", "method": {"name": "r²SCAN+rVV10", "program": "dft", "known_error": "On metals with no moment on V to Ni or in an f shell in our tests, it told rightly whether a magnet has a net moment or is an antiferromagnet in 4 of 7, gave moments to 7 of 18 that have no magnetic order, and made weak magnets' moments several times too large. Its competing phases and elements may have used any of our builds. Put on one zero, their energies agreed within 0.13 meV per atom in nine of ten, but about one magnetic run in fifty ended in another state."}, "notes": ["The moments are spins alone, and a site's is that within a sphere whose radius is about 0.4 of its atom's shortest bond.", "The polarisation is averaged over about 0.1 eV."], "caution": "Some of these results are doubtful; see the notes after them.", "structure": {"cell": {"a": 4.254, "b": 19.082, "c": 4.288}, "sites": [["Ba", "4c", 0, 0.1116, 0.25], ["Ru", "4c", 0, 0.7497, 0.25], ["Si", "4c", 0, 0.3031, 0.25]], "relaxed_in": "r²SCAN+rVV10", "starting_structure": "a calculated one from the Alexandria database"}, "values": {"magnetic_order": "ferromagnetic", "kind_of_order_is_decided_in_this_method": false, "net_moment_μB_per_formula_unit": 0.15, "magnetisation_T": 0.02, "site_moments_μB": {"Ba": 0.03, "Ru": -0.03}, "spin_polarisation_at_fermi_level_percent": 9, "list_of_orders": [{"order": "parallel spins", "energy_meV_per_magnetic_atom": 0}, {"order": "no moments", "energy_meV_per_magnetic_atom": 3.7}]}, "ground_state": {"method": "r²SCAN+rVV10", "program": "dft", "energy_above_hull_meV_per_atom": 8}, "notes_on_the_results": {"notes": ["By their coarse meshes of k-points, the list's energies can be several meV off.", "In a separate calculation of its elastic constants at 0 K, a strain lowered the structure's energy, so it came out mechanically unstable. These values are for it undistorted.", "The crystal lies 8 meV per atom above another structure of this formula, one from OQMD in space group P4/nmm.", "The magnetic order is undecided, since no order with opposed spins was tried. The values are for parallel spins. DFT often gives a metal weak moments that the real one lacks, so this one's may not be real.", "This is the lowest state found from two collinear starts. The list's distances and energies, per Ru, are from rougher runs with fewer k-points, on the structure relaxed from parallel spins. With the two compared states relaxed and with the full k-points, the best other state lies 5.2 meV per Ru higher. Most of the moment lies outside the spheres of the atoms that count as magnetic, so these energies aren't couplings between those atoms' spins."]}}